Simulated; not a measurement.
{"formula": "RhCu", "space_group": "R-3m", "property": "Bader charges", "method": {"name": "r²SCAN, with Bader's analysis of the density", "program": "our DFT code", "known_error": "In our tests on over 100 crystals, our DFT code's and VASP's mean charges of an element differed by 0.01 e in the median, and by about 0.3 e at most, in perchlorates, where our DFT code's match a calculation with all the electrons."}, "notes": ["A Bader charge is not an oxidation state: in a salt it's usually smaller, and in an alloy it also counts how the atoms share the space.", "Our own script averages the atoms' charges, and gives any maximum of the density on a bond between two like atoms of a non-metal or metalloid to those atoms.", "Electrons between the atoms, as in an electride, count as an atom's unless the density has a maximum there."], "caution": "The crystal's structure or ground state is in some doubt; see the notes after the results.", "structure": {"cell": {"a": 2.646, "c": 12.688}, "sites": [["Rh", "3a", 0, 0, 0], ["Cu", "3b", 0, 0, 0.5]], "relaxed_in": "r²SCAN", "starting_structure": "a calculated one from the Materials Project"}, "values": {"mean_charges_e": {"Rh": -0.2, "Cu": 0.2}, "mean_basin_volumes_Å3": {"Rh": 14.6, "Cu": 11.0}}, "ground_state": {"method": "r²SCAN", "program": "our DFT code", "energy_above_hull_meV_per_atom": 62, "magnetic_order": "ferromagnetic", "kind_of_order_is_decided_in_this_method": false}, "notes_on_the_results": {"notes": ["The remaining notes are on the crystal's structure and ground state.", "Another structure of this formula, one from Alexandria in space group P4/nmm, lies 27 meV per atom below the crystal.", "The magnetic order is undecided, since the lowest states are too close to rank with confidence. DFT often gives a metal weak moments that the real one lacks, so this one's may not be real.", "The ground state leaves out spin–orbit coupling, which is strong on Rh, and can change or remove the moments, and with them the order and any gap."]}, "run_times": {"this_property": ["Our DFT code, r²SCAN single point with Bader charges (2 atoms, 8,788 k-points, spin-polarised): 72 s on 4 vCPUs (Intel Xeon)."]}}